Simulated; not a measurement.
{"formula": "ZnBeSe2", "space_group": "P3m1", "property": "spin–orbit splittings at the band edges", "method": {"name": "r²SCAN with spin–orbit coupling", "program": "dft", "known_error": "In our tests on 11 semiconductors with no atom heavier than tellurium, r²SCAN's split-off energies were typically 5% under the measured ones (in Carrier and Wei, arXiv:cond-mat/0403409), while its gaps are usually too narrow, and its spin splittings have had only one test against measurement (Sakano et al., arXiv:1205.3005)."}, "notes": ["The bands, and so the gap, were made self-consistent with spin–orbit coupling, with no atom moved.", "The remaining notes are on the crystal's structure and ground state.", "The gap in r²SCAN is typically 20 to 30% too narrow, by our tests."], "caution": "Some of these results are doubtful; see the notes after them.", "structure": {"cell": {"a": 3.819, "c": 6.321}, "sites": [["Zn", "1a", 0, 0, 0], ["Be", "1b", "1/3", "2/3", 0.496], ["Se", "1a", 0, 0, 0.3854], ["Se", "1b", "1/3", "2/3", 0.8489]], "relaxed_in": "r²SCAN", "starting_structure": "a calculated one from the Alexandria database"}, "values": {"r²SCAN_gap_without_the_coupling_eV": 2.86, "r²SCAN_gap_with_the_coupling_eV": 2.73, "valence_top_at": "Γ", "conduction_bottom_at": "Γ", "valence_spin_splitting_meV": 0, "valence_spin_splitting_coefficient_α_eV_Å": "under 0.05", "conduction_spin_splitting_meV": 0, "conduction_spin_splitting_coefficient_α_eV_Å": 0.09}, "ground_state": {"method": "r²SCAN", "program": "dft", "energy_above_hull_meV_per_atom": 48, "magnetic_order": "none"}, "notes_on_the_results": {"notes": ["Without the coupling, the valence edge at Γ has three levels within 449 meV. With it, the second pair of levels there lies 188 meV lower than the first, and the third 657 meV lower. The closest fit to one threefold level has a split-off energy of 378 meV. That doesn't count as a value, since levels so far apart may be unrelated, and fit by chance.", "Without the coupling, the conduction edge isn't a threefold level that lies clear of the other bands, so it gets no split-off energy.", "Spins at the valence edge: the band's two branches lie within 1 meV of each other. Near Γ they have no splitting that is linear in k, or one with a coefficient under 0.05 eV Å. The fit gives about 0.013, which is too small to be resolved here.", "Spins at the conduction edge: the band's two branches lie within 1 meV of each other. Near Γ they part by 2αk, with a linear coefficient α of 0.09 eV Å across [0 0 1] and next to nothing along it. The spins circle round the point at right angles to k, in Rashba's pattern. Their component along any one axis makes up at most 50% of their squared length, with each direction of k weighted by its splitting squared. Rashba's pattern makes up 100% of the spins' squared length, with the same weights."]}, "run_times": {"this_property": ["r²SCAN+SOC single point with band energies (4 atoms, 144 k-points, with a search for the band edges over many further k-points): 15 s on 4 vCPUs (AMD EPYC)."]}}